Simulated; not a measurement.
{"formula": "CoNiGa2", "space_group": "Fm-3m", "property": "magnetic moments under pressure", "method": {"name": "r²SCAN, from cells of slightly less and more volume with the shape and atoms relaxed, at 0 K", "program": "dft", "known_error": "In our tests of r²SCAN on three strongly magnetic metals, the net moment's fall with pressure was within 12% of the measured one in two of them, but three times too small in YFe₂, and in 29 crystals whose d ln m/d ln V was 1 or more, another meta-GGA found no magnetic order in half, and typically differed by a factor of two in the rest."}, "notes": ["The remaining notes are on the crystal's structure and ground state.", "r²SCAN puts the magnetic metals Cr, Fe and Co too low in energy beside many of their compounds, so one that has been made can seem unstable, most of all where that element is among its competing phases.", "r²SCAN can give a metal moments that are too large, or that the real one lacks, and can choose the wrong order."], "values": {"log_moment_slope_with_log_volume": 1.06, "hydrostatic_bulk_modulus_GPa": 171}, "structure": {"cell": {"a": 5.759}, "sites": [["Co", "4a", 0, 0, 0], ["Ni", "4b", 0.5, 0.5, 0.5], ["Ga", "8c", 0.25, 0.25, 0.25]], "relaxed_in": "r²SCAN", "starting_structure": "a calculated one from the Alexandria database"}, "ground_state": {"method": "r²SCAN", "program": "dft", "energy_above_hull_meV_per_atom": 33, "magnetic_order": "ferromagnetic"}, "notes_on_the_results": {"notes": ["With 2% less and more volume (steps of 0.02 in ln V), and the shape and atoms relaxed, in the same magnetic order, the pressure changes by +3.60 and −3.26 GPa, which is a bulk modulus of 171 GPa.", "The integral of the spin density's size, which is 0.42 μB per atom, changes by −2.09% when squeezed and by +2.14% when stretched, so d ln m/d ln V is 1.06. The net moment changes by −0.019 and +0.020 μB per formula unit."]}, "run_times": {"this_property": ["r²SCAN relaxation in a fixed cell, 3 runs (4 atoms, 16×16×16 k-mesh, spin-polarised, 1 step): 4 to 10 s each on 16 vCPUs, summing to 19 s."]}}